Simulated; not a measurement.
{"formula": "CeMgSn2", "space_group": "I-42m", "property": "plasma frequency and Fermi velocity", "method": {"name": "r²SCAN", "program": "The DFT code and BoltzTraP2 26.3.1", "known_error": "In our tests on 28 metals, its plasma frequencies missed the measured ones by 13% in the median and were mostly too high, most of all in the magnets Fe and FeSn, at 1.7 and 2.6 times the measured."}, "notes": ["BoltzTraP2 interpolated the bands from 126 irreducible k-points. The sums over the Fermi surface are at 300 K, without spin–orbit coupling. The plasma frequency is Drude's, unscreened. All electrons are taken to have one mean free path λ, which isn't calculated. Correlations that make electrons heavier are left out.", "These are the figures of the magnetic order that is given, and can change much with that order.", "Where Ce's 4f states lie at the Fermi level, their correlation can make the real velocity and plasma frequency far lower.", "The remaining notes are on the crystal's structure and ground state.", "r²SCAN leaves the 4f electron of trivalent Ce at the Fermi level, which can make an insulator a metal. A partly filled 4f shell has several states in r²SCAN, and a calculation can end in one that is up to 0.1 eV per atom above the lowest.", "r²SCAN can give a metal moments that are too large, or that the real one lacks, and can choose the wrong order."], "caution": "The crystal's structure or ground state is in some doubt; see the notes after the results.", "structure": {"cell": {"a": 8.307, "c": 12.385}, "sites": [["Ce", "4d", 0, 0.5, 0.25], ["Ce", "4e", 0, 0, 0.1581], ["Mg", "8i", 0.1671, 0.1671, 0.3954], ["Sn", "8f", 0.3228, 0, 0], ["Sn", "8i", 0.1924, 0.1924, 0.6555]], "relaxed_in": "r²SCAN", "starting_structure": "a calculated one from the Open Quantum Materials Database"}, "values": {"plasma_frequency_eV": 1.68, "rms_fermi_velocity_1e5_m_per_s": 3.62, "resistivity_times_mean_free_path_1e-16_ohm_m2": 66.1, "lowest_plasma_frequency_eV": 1.39, "highest_plasma_frequency_eV": 1.8, "resistivity_times_mean_free_path_along_best_axis_1e-16_ohm_m2": 58.9, "resistivity_times_mean_free_path_along_worst_axis_1e-16_ohm_m2": 87.6, "spin_polarisation_of_current_percent": 20}, "ground_state": {"method": "r²SCAN", "program": "dft", "energy_above_hull_meV_per_atom": 8, "magnetic_order": "ferromagnetic", "kind_of_order_is_decided_in_this_method": false}, "notes_on_the_results": {"notes": ["The plasma frequency is 1.80 eV in the ab plane and 1.39 along c, with a root mean square of 1.68.", "The resistivity times λ is 58.9 × 10⁻¹⁶ Ω m² in the ab plane and 87.6 along c, with a harmonic mean of 66.1.", "The mean plasma frequency is 1.30 eV for the majority spin and 1.06 eV for the minority spin, which add in squares. In these sums the two spins have 0.15 and 0.07 states per eV and atom, with root-mean-square velocities of 3.37 and 4.13 × 10⁵ m/s. With one relaxation time, the current's spin polarisation is 20%, in favour of the majority spin.", "The remaining notes are on the crystal's structure and ground state.", "The magnetic order is undecided, since the states that were compared may fill their orbitals differently.", "Spin–orbit coupling takes the ground state's density of states at the Fermi level from 0.23 to 0.93 per eV per atom. So large a change may come from a sharp peak, and is then unreliable."]}, "run_times": {"this_property": ["r²SCAN single point with band energies, 5 runs (16 atoms, 200 k-points, spin-polarised): from 3.9 min (bands at 27 k-points) to 6.8 min (bands at 320 k-points) on 16 vCPUs (AMD EPYC), summing to 26 min.", "BoltzTraP2, band interpolation and Boltzmann transport, 3 runs (16 atoms, 16 bands): from 4 s (59 irreducible k-points) to 5 s (126 irreducible k-points) on 4 vCPUs (AMD EPYC), summing to 14 s.", "Together these used 7.0 vCPU-hours."]}}